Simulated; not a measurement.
{"formula": "Ti6FeRu", "space_group": "I4/mmm", "property": "Mössbauer parameters", "of": {"nucleus": "99Ru"}, "method": {"name": "r²SCAN", "program": "dft", "known_error": "In our tests its isomer shifts missed 11 measured ones by 0.06 mm/s on average, of a range of 1.9."}, "notes": ["The parameters are for atoms at rest. Velocities are for the γ ray of 89.4 keV. The coupling is eQVzz, for the excited level's tabulated quadrupole moment Q of +231 mb (Stone, IAEA, INDC(NDS)-0833, 2021).", "The hyperfine field rests on the calculated magnetic order, leaves out its orbital and dipolar parts, which can be as large, and isn't given as a value. In our tests on two oxides, with parallel spins, it was 0.9 and 2.9 times the measured one.", "The isomer shift is against Ru metal, from the density at the nucleus by a straight line that is fitted to the measured shifts of 11 sites. Four of those are complex ions, which we calculated in salts of our own choice. We haven't compared this nucleus's calculated couplings with measured ones.", "The gradients are those of the magnetic state, whose order, uneven filling of the orbitals or slight distortion can give a site a gradient or an asymmetry that the structure's symmetry forbids.", "The remaining notes are on the crystal's structure and ground state.", "r²SCAN puts the magnetic metals Cr, Fe and Co too low in energy beside many of their compounds, so one that has been made can seem unstable, most of all where that element is among its competing phases.", "r²SCAN can give a metal moments that are too large, or that the real one lacks, and can choose the wrong order."], "values": {"sites": {"Ru": {"isomer_shift_mm_per_s": 0.21, "quadrupole_coupling_mm_per_s": -0.09, "Vzz_1e21_V_per_m2": -1.21, "asymmetry": 0.16, "Vzz_axis": "along c", "contact_hyperfine_field_T": null}}}, "structure": {"cell": {"a": 4.279, "c": 13.492}, "sites": [["Ti", "4e", 0, 0, 0.2482], ["Ti", "8g", 0, 0.5, 0.1106], ["Fe", "2a", 0, 0, 0], ["Ru", "2b", 0, 0, 0.5]], "relaxed_in": "r²SCAN", "starting_structure": "a calculated one from the Alexandria database"}, "ground_state": {"method": "r²SCAN", "program": "dft", "energy_above_hull_meV_per_atom": 63, "magnetic_order": "antiferromagnetic"}, "notes_on_the_results": {"notes": ["At Ru the calculation gives a contact hyperfine field of zero.", "By Löwdin's projections, Ru's d orbitals hold 7.49 electrons, and dxy + dx²−y² − (dxz + dyz)/2 − dz² is −0.02, with z along the axis of Vzz. These counts move charge from anions to cations, so they compare only between sites with like neighbours, and to about 0.03 electron. A positive imbalance makes Vzz more positive, but uneven p orbitals, which aren't counted, often outweigh it."]}, "run_times": {"this_property": ["r²SCAN single point with electric field gradients, 2 runs (16 atoms, spin-polarised): 53 s (400 k-points) and 2.2 min (972 k-points) on 16 vCPUs (AMD EPYC).", "r²SCAN single point (16 atoms, 400 k-points, spin-polarised): 93 s on 16 vCPUs (Intel Xeon).", "Together these used 74 vCPU-minutes."]}}